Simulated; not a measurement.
{"formula": "Sr2Au4Ge3Sb", "space_group": "P-4m2", "property": "Bader charges", "method": {"name": "r²SCAN, with Bader's analysis of the density", "program": "our DFT code", "known_error": "In our tests on over 100 crystals, our DFT code's and VASP's mean charges of an element differed by 0.01 e in the median, and by about 0.3 e at most, in perchlorates, where our DFT code's match a calculation with all the electrons."}, "notes": ["Sites are numbered by element in the order of the structure's list, and are given only where an element's atoms differ by 0.05 e or more.", "A Bader charge is not an oxidation state: in a salt it's usually smaller, and in an alloy it also counts how the atoms share the space.", "Our own script averages the atoms' charges, and gives any maximum of the density on a bond between two like atoms of a non-metal or metalloid to those atoms.", "Electrons between the atoms, as in an electride, count as an atom's unless the density has a maximum there.", "The values leave out spin–orbit coupling."], "structure": {"cell": {"a": 4.55, "c": 10.917}, "sites": [["Sr", "2g", 0, 0.5, 0.2371], ["Au", "1a", 0, 0, 0], ["Au", "1b", 0.5, 0.5, 0], ["Au", "2g", 0, 0.5, 0.6468], ["Ge", "1c", 0.5, 0.5, 0.5], ["Ge", "2g", 0, 0.5, 0.8763], ["Sb", "1d", 0, 0, 0.5]], "relaxed_in": "r²SCAN", "starting_structure": "a calculated one from the Alexandria database"}, "values": {"mean_charges_e": {"Sr": 1.46, "Au": -0.82, "Ge": 0.1, "Sb": 0.08}, "charges_of_unlike_sites_e": {"Au1": -0.71, "Au2": -0.71, "Au3": -0.94, "Ge1": 0.06, "Ge2": 0.12}, "mean_basin_volumes_Å3": {"Sr": 19.2, "Au": 25.8, "Ge": 19.6, "Sb": 25.6}}, "ground_state": {"method": "r²SCAN", "program": "our DFT code", "energy_above_hull_meV_per_atom": 67, "magnetic_order": "none"}, "run_times": {"this_property": ["Our DFT code, r²SCAN single point with Bader charges (10 atoms, 384 k-points): 39 s on 4 vCPUs (AMD EPYC)."]}}